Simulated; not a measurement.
{"formula": "SrAg2F6", "space_group": "Cmcm", "property": "relaxed structure and formation energy", "method": {"name": "r²SCAN", "program": "dft", "known_error": "On oxides and halides in our tests, it missed measured formation enthalpies by 0.07 eV per atom and volumes by 1% on average. Its competing phases and elements may have used any of our builds. Put on one zero, their energies agreed within 0.13 meV per atom in nine of ten, but about one magnetic run in fifty ended in another state."}, "notes": ["A learned potential took the relaxation's first steps, and DFT finished it. No distortion of lower symmetry was looked for, except any that an order of spins or orbitals brings, so the crystal may be unstable against one.", "The hull is built from a list of measured and predicted phases of these elements, in the same method. Most of those were relaxed by a learned potential and then loosely by DFT, which in a few left the potential's cell as it was.", "In our tests the cohesive energies of 22 transition metals missed by 0.4 eV per atom on average, and a compound carries its elements' errors in proportion.", "A label such as F1 counts that element's sites, in the structure's order.", "The formation energy is relative to fcc Ag, fcc Sr (ferromagnetic in r²SCAN, unlike the real metal; the moments lower that metal by about 8 meV per Sr atom) and F₂ molecules.", "Our list of phases has no other structure of this formula, so none was compared.", "Its gap is called direct or indirect in the zone of the magnetic cell, which is twice as large as the crystal's primitive cell and folds its bands.", "r²SCAN can choose the wrong magnetic order, or give one to a crystal that really has none."], "caution": "Some of these results are doubtful; see the notes after them.", "values": {"formation_energy_eV_per_atom": -2.207, "energy_above_hull_meV_per_atom": 102, "cohesive_energy_eV_per_atom": 3.63, "band_gap_eV": 1.21, "gap_is_direct": false, "least_direct_gap_eV": 1.25, "density_g_per_cm3": 4.82, "volume_Å3_per_atom": 15.98, "magnetic_order": "antiferromagnetic", "kind_of_order_is_decided_in_this_method": true, "net_moment_μB_per_formula_unit": 0.0, "dimensions_of_bonding": 3, "is_polar": false, "nearest_neighbours_Å": {"Ag–F": 2.06, "Sr–F": 2.44}, "neighbours": {"Ag": "6 F (2 at 2.06, 2 at 2.18 and 2 at 2.60 Å) [distorted AgF₆ trigonal prism]", "Sr": "8 F (4 at 2.44 and 4 at 2.64 Å) [SrF₈ cube]", "F1": "2 Ag at 2.18 Å (102° apart) and 2 Sr at 2.64 Å", "F2": "2 Ag at 2.06 and 2.60 Å and 1 Sr at 2.44 Å"}, "shortest_distances_of_other_pairs_Å": {"Ag–Ag": 3.4, "Ag–Sr": 3.51}, "lowest_mixture_of_other_formulas": [{"formula": "SrAgF4", "space_group": "I4/mcm", "share_of_atoms": 0.667, "formation_energy_eV_per_atom": -2.799, "structure_is_by_analogy": true}, {"formula": "AgF2", "space_group": "Pbca", "share_of_atoms": 0.333, "formation_energy_eV_per_atom": -1.328, "structure_is_from": "the Materials Project"}], "energy_above_that_mixture_meV_per_atom": 102}, "structure": {"cell": {"a": 11.743, "b": 8.568, "c": 5.717}, "sites": [["Ag", "8g", 0.2359, 0.1071, 0.25], ["Sr", "4c", 0, 0.7993, 0.25], ["F", "8e", 0.1191, 0, 0], ["F", "16h", 0.1447, 0.3242, 0.5057]], "relaxed_in": "r²SCAN", "before_relaxation": {"source": "a calculated one from the Alexandria database", "space_group": "C2/c", "cell": {"a": 11.811, "b": 8.938, "c": 5.842, "beta": 91.12}, "sites": [["Ag", "8f", 0.2371, 0.1092, 0.2542], ["Sr", "4e", 0, 0.8044, 0.25], ["F", "8f", 0.1212, 0.001, 0.0024], ["F", "8f", 0.1405, 0.3165, 0.5062], ["F", "8f", 0.1433, 0.3242, 0.9878]]}}, "notes_on_the_results": {"notes": ["The crystal's relaxation began in space group C2/c with 18 atoms in the primitive cell, and ended within 0.03 Å of the higher symmetry of space group Cmcm.", "Through its 6 F, Ag shares edges with 2 Ag and 4 Sr, and corners with 2 Ag (Ag–F–Ag 102°). Through its 8 F, Sr shares edges with 8 Ag and 2 Sr.", "Without a U, the gap in r²SCAN of a compound with moments on an open d shell can be several times too narrow."]}, "run_times": {"relaxation_and_ground_state": ["The learned potential PET-MAD, first guess at the structure, which DFT may not use (18 atoms): 15 s on 4 vCPUs (AMD EPYC).", "r²SCAN single point, 7 runs (18 atoms): from 11 s (48 k-points, light settings) to 25 s (48 k-points, spin-polarised, light settings) on 4 vCPUs (AMD EPYC), summing to 2.1 min.", "r²SCAN single point, 12 runs (spin-polarised): from 8 s to 19 s (both of those: 36 atoms, 24 k-points, light settings) on 16 vCPUs (AMD EPYC), summing to 2.6 min.", "r²SCAN relaxation, 9 runs (spin-polarised): from 14 s (18 atoms, 147 k-points, 2 steps) to 96 s (36 atoms, 96 k-points, 2 steps) on 16 vCPUs, summing to 5.0 min.", "r²SCAN single point with band energies, 2 runs (36 atoms, 96 k-points, spin-polarised): 1.9 min (bands at 67 k-points) and 2.3 min (bands at 88 k-points) on 16 vCPUs (AMD EPYC).", "Together these used 3.3 vCPU-hours."]}}